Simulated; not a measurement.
{"formula": "KCa2(HPO4)(H2PO4)3·2H2O", "space_group": "P1", "property": "electronic permittivity and Born charges", "method": {"name": "HSE06 perturbation theory, with the ions held, on the structure from r²SCAN", "program": "dft", "known_error": "In our tests of HSE06 on 19 crystals without moments, the electronic permittivity was typically 2% from the measured one, and at worst 35% too low, but no tested crystal was molecular or hydrogen-bonded."}, "notes": ["The indices and the reflectance, at normal incidence, hold well below the gap and above the vibrations, and the polarisability is by Clausius and Mossotti's relation. A single permittivity is a mean over directions, and the single index and the reflectance follow from the mean electronic permittivity. The principal indices are listed lowest first, and the birefringence is their spread.", "Tensors have x along a and y in the plane of a and b, and a Born tensor is that of the atom at its site's listed position, with a row for each direction of the field. An element's sites are numbered in the structure's order.", "The structure's stability wasn't tested in HSE06.", "The remaining notes are on the crystal's structure and ground state.", "The gap in r²SCAN is typically 20 to 30% too narrow, by our tests."], "values": {"electronic_permittivity": 2.33, "refractive_index": 1.53, "principal_refractive_indices": [1.515, 1.527, 1.537], "birefringence": 0.022, "reflectance_below_the_gap": 0.043, "electronic_polarisability_Å3_per_formula_unit": 27.9, "electronic_permittivity_tensor": [[2.35, -0.01, 0.02], [-0.01, 2.3, 0.01], [0.02, 0.01, 2.34]], "born_charges_e": [{"site": "K", "mean": 1.2, "tensor": [[1.28, -0.07, -0.03], [0, 1.23, -0.07], [-0.02, -0.05, 1.08]]}, {"site": "Ca1", "mean": 2.46, "tensor": [[2.54, -0.07, -0.03], [-0.15, 2.47, -0.01], [-0.08, -0.1, 2.38]]}, {"site": "Ca2", "mean": 2.45, "tensor": [[2.5, -0.07, -0.03], [-0.11, 2.49, -0.03], [-0.08, -0.12, 2.35]]}, {"site": "H1", "mean": 0.74, "tensor": [[1.24, 0.26, -0.31], [0.37, 0.47, -0.13], [-0.45, -0.13, 0.51]]}, {"site": "H2", "mean": 0.83, "tensor": [[1.41, 0.22, 0.46], [0.41, 0.38, 0.16], [0.82, 0.14, 0.69]]}, {"site": "H3", "mean": 0.53, "tensor": [[0.56, 0.09, -0.05], [0.03, 0.58, -0.13], [-0.01, -0.14, 0.45]]}, {"site": "H4", "mean": 0.64, "tensor": [[0.33, -0.05, -0.03], [-0.09, 0.93, 0.47], [-0.07, 0.45, 0.64]]}, {"site": "H5", "mean": 0.85, "tensor": [[0.39, -0.09, 0.22], [-0.27, 0.58, -0.83], [0.44, -0.52, 1.58]]}, {"site": "H6", "mean": 0.93, "tensor": [[0.31, 0.41, 0.54], [0.03, 0.93, 0.87], [0.05, 0.95, 1.56]]}, {"site": "H7", "mean": 0.56, "tensor": [[0.37, -0.12, -0.09], [-0.14, 0.76, 0.3], [-0.11, 0.32, 0.56]]}, {"site": "H8", "mean": 0.63, "tensor": [[0.71, -0.21, 0.26], [-0.24, 0.57, -0.25], [0.25, -0.25, 0.59]]}, {"site": "H9", "mean": 0.89, "tensor": [[1.65, 0.24, 0.49], [0.42, 0.38, 0.14], [0.85, 0.13, 0.64]]}, {"site": "H10", "mean": 0.73, "tensor": [[1.21, 0.23, -0.32], [0.37, 0.44, -0.15], [-0.49, -0.13, 0.54]]}, {"site": "H11", "mean": 0.86, "tensor": [[0.69, -0.04, -0.77], [-0.15, 0.34, 0.42], [-0.56, 0.13, 1.55]]}, {"site": "P1", "mean": 3.25, "tensor": [[3.34, 0.09, 0.02], [-0.16, 3.37, -0.01], [0.02, 0.07, 3.05]]}, {"site": "P2", "mean": 3.27, "tensor": [[3.37, 0.07, 0.03], [-0.15, 3.43, -0.02], [0.03, 0.07, 3.01]]}, {"site": "P3", "mean": 3.36, "tensor": [[3.14, -0.28, 0.2], [0.05, 3.34, 0.05], [0.1, -0.02, 3.62]]}, {"site": "P4", "mean": 3.32, "tensor": [[3.21, -0.09, 0.24], [0.23, 3.39, -0.05], [0.07, 0.01, 3.37]]}, {"site": "O1", "mean": -1.52, "tensor": [[-1.76, -0.33, -0.46], [-0.34, -1.52, -0.48], [-0.63, -0.47, -1.28]]}, {"site": "O2", "mean": -1.39, "tensor": [[-1.45, -0.28, 0.41], [-0.3, -1.44, 0.5], [0.45, 0.45, -1.26]]}, {"site": "O3", "mean": -1.65, "tensor": [[-1.76, 0.6, 0.36], [0.63, -1.43, -0.25], [0.26, -0.19, -1.76]]}, {"site": "O4", "mean": -1.58, "tensor": [[-1.87, 0.23, -0.55], [0.25, -1.4, 0.04], [-0.58, 0.05, -1.46]]}, {"site": "O5", "mean": -1.57, "tensor": [[-1.83, 0.27, 0.49], [0.3, -1.49, -0.04], [0.54, -0.09, -1.38]]}, {"site": "O6", "mean": -1.15, "tensor": [[-1.21, -0.19, 0.08], [-0.13, -1.25, -0.19], [0.14, -0.18, -0.99]]}, {"site": "O7", "mean": -1.68, "tensor": [[-1.52, -0.11, -0.01], [-0.2, -1.1, -0.02], [0.01, 0, -2.42]]}, {"site": "O8", "mean": -1.58, "tensor": [[-0.91, -0.01, 0.02], [-0.02, -2.01, 0.6], [-0.1, 0.49, -1.81]]}, {"site": "O9", "mean": -1.68, "tensor": [[-1.85, -0.41, -0.55], [-0.36, -1.46, -0.41], [-0.33, -0.43, -1.72]]}, {"site": "O10", "mean": -1.56, "tensor": [[-1.58, -0.34, -0.76], [-0.25, -1.27, -0.55], [-0.53, -0.54, -1.82]]}, {"site": "O11", "mean": -1.74, "tensor": [[-1.18, -0.12, -0.01], [-0.21, -2.22, 0.47], [-0.06, 0.33, -1.82]]}, {"site": "O12", "mean": -1.71, "tensor": [[-1.63, -0.16, -0.2], [-0.28, -1.13, 0.09], [-0.24, 0.18, -2.38]]}, {"site": "O13", "mean": -1.16, "tensor": [[-1.33, 0.02, -0.06], [0, -1.12, 0], [0.08, -0.01, -1.02]]}, {"site": "O14", "mean": -1.56, "tensor": [[-1.81, 0.27, 0.48], [0.31, -1.5, -0.06], [0.54, -0.1, -1.38]]}, {"site": "O15", "mean": -1.58, "tensor": [[-1.89, 0.23, -0.54], [0.25, -1.41, 0.04], [-0.59, 0.05, -1.45]]}, {"site": "O16", "mean": -1.53, "tensor": [[-1.57, 0.47, 0.58], [0.51, -1.38, -0.45], [0.51, -0.31, -1.64]]}, {"site": "O17", "mean": -1.4, "tensor": [[-1.46, -0.32, 0.41], [-0.3, -1.44, 0.48], [0.42, 0.45, -1.31]]}, {"site": "O18", "mean": -1.48, "tensor": [[-1.64, -0.32, -0.47], [-0.33, -1.53, -0.48], [-0.64, -0.48, -1.28]]}]}, "measured": ["Measured on H7KCa2(PO4)4(H2O)2 (phase not stated): refractive index 1.545 (at 589 nm, greatest principal value).", "Measured on H7KCa2(PO4)4(H2O)2 (phase not stated): refractive index 1.53 (at 589 nm, middle principal value)."], "structure": {"cell": {"a": 5.65, "b": 6.231, "c": 12.24, "alpha": 76.39, "beta": 84.56, "gamma": 65.21}, "sites": [["K", "1a", -0.0097, -0.0017, 0.0141], ["Ca", "1a", 0.5106, 0.6839, 0.5696], ["Ca", "1a", 0.513, 0.2771, 0.3705], ["H", "1a", 0.1303, 0.056, 0.2669], ["H", "1a", 0.1415, 0.3958, 0.6577], ["H", "1a", 0.2859, 0.3084, 0.1684], ["H", "1a", 0.4679, 0.0413, 0.1713], ["H", "1a", 0.4682, 0.0083, 0.9491], ["H", "1a", 0.486, 0.4714, 0.9648], ["H", "1a", 0.5412, 0.9192, 0.7639], ["H", "1a", 0.7862, 0.6779, 0.7738], ["H", "1a", 0.8747, 0.5687, 0.2787], ["H", "1a", 0.8881, 0.9171, 0.6717], ["H", "1a", 0.9564, 0.4946, 0.9875], ["P", "1a", 0.0083, 0.7701, 0.3708], ["P", "1a", 0.0139, 0.193, 0.5655], ["P", "1a", 0.3326, 0.3723, 0.8333], ["P", "1a", 0.6259, 0.6149, 0.1093], ["O", "1a", 0.0413, 0.5788, 0.2993], ["O", "1a", 0.048, 0.947, 0.6502], ["O", "1a", 0.0637, 0.5307, 0.8686], ["O", "1a", 0.2577, 0.6623, 0.4367], ["O", "1a", 0.2694, 0.1251, 0.5041], ["O", "1a", 0.3664, 0.1529, 0.2208], ["O", "1a", 0.3766, 0.4147, 0.7077], ["O", "1a", 0.3779, 0.0937, 0.8724], ["O", "1a", 0.4149, 0.5672, 0.0634], ["O", "1a", 0.5509, 0.3911, 0.8949], ["O", "1a", 0.5851, 0.8811, 0.0653], ["O", "1a", 0.6404, 0.5484, 0.237], ["O", "1a", 0.6618, 0.8097, 0.7185], ["O", "1a", 0.7534, 0.8393, 0.4327], ["O", "1a", 0.763, 0.3026, 0.5005], ["O", "1a", 0.9035, 0.4464, 0.0681], ["O", "1a", 0.9764, 0.0145, 0.2832], ["O", "1a", 0.9777, 0.3863, 0.6364]], "relaxed_in": "r²SCAN", "starting_structure": "a calculated one from the Materials Project"}, "ground_state": {"method": "r²SCAN", "program": "dft", "energy_above_hull_meV_per_atom": 1, "magnetic_order": "none"}, "run_times": {"this_property": ["HSE06 single point (36 atoms, 12 k-points): 24 s on 16 vCPUs (AMD EPYC).", "HSE06 DFPT permittivity and Born charges with their ground state (36 atoms, 12 k-points, further k-points of its own for the field's response): 1.9 min on 16 vCPUs (AMD EPYC).", "Together these used 36 vCPU-minutes."]}}